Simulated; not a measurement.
{"formula": "Pd6AuAl2", "space_group": "C2/m", "property": "plasma frequency and Fermi velocity", "method": {"name": "r²SCAN", "program": "The DFT code and BoltzTraP2 26.3.1", "known_error": "In our tests on 28 metals, its plasma frequencies missed the measured ones by 13% in the median and were mostly too high, most of all in the magnets Fe and FeSn, at 1.7 and 2.6 times the measured."}, "notes": ["BoltzTraP2 interpolated the bands from 3682 irreducible k-points. The sums over the Fermi surface are at 300 K, without spin–orbit coupling. The plasma frequency is Drude's, unscreened. All electrons are taken to have one mean free path λ, which isn't calculated. Correlations that make electrons heavier are left out."], "values": {"plasma_frequency_eV": 5.23, "rms_fermi_velocity_1e5_m_per_s": 7.03, "resistivity_times_mean_free_path_1e-16_ohm_m2": 13.2, "lowest_plasma_frequency_eV": 4.36, "highest_plasma_frequency_eV": 6.09, "resistivity_times_mean_free_path_along_best_axis_1e-16_ohm_m2": 10.2, "resistivity_times_mean_free_path_along_worst_axis_1e-16_ohm_m2": 17.6}, "structure": {"cell": {"a": 8.589, "b": 3.889, "c": 8.302, "beta": 104.58}, "sites": [["Pd", "4i", 0.0083, 0, 0.3298], ["Pd", "4i", 0.3285, 0, 0.1161], ["Pd", "4i", 0.3368, 0, 0.4475], ["Au", "2a", 0, 0, 0], ["Al", "4i", 0.3202, 0, 0.7635]], "relaxed_in": "r²SCAN", "starting_structure": "a calculated one from the Alexandria database"}, "ground_state": {"method": "r²SCAN", "program": "dft", "energy_above_hull_meV_per_atom": 59, "magnetic_order": "none"}, "notes_on_the_results": {"notes": ["The plasma frequency is 6.09 eV at 2° from [10−1], 5.09 along [101] and 4.36 along b, with a root mean square of 5.23. On their own k-mesh, these sums have 0.32 states per eV and atom at the Fermi level.", "The resistivity times λ is 10.2 × 10⁻¹⁶ Ω m² along [10−1], 13.9 at 3° from [101] and 17.6 along b, with a harmonic mean of 13.2."]}, "run_times": {"this_property": ["r²SCAN single point with band energies, 11 runs (9 atoms, 320 k-points): from 10 s (bands at 164 k-points) to 32 s (bands at 320 k-points) on 16 vCPUs, summing to 2.6 min.", "BoltzTraP2, band interpolation and Boltzmann transport, 3 runs (9 atoms, 6 bands): from 10 s (164 irreducible k-points) to 14 s (1,214 irreducible k-points) on 4 vCPUs (Intel Xeon), summing to 35 s.", "BoltzTraP2, band interpolation and Boltzmann transport (9 atoms, 6 bands, 3,682 irreducible k-points): 99 s on 32 vCPUs (AMD EPYC).", "Together these used 98 vCPU-minutes."]}}